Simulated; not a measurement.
{"material": "amorphous SiO₂/largely crystalline HfO₂ with an oxide layer of 75% Nb and 25% B", "family": "dipole layers between amorphous silica and largely crystalline hafnia", "design": {"dopant": "Nb", "codopant": "B", "share": 25}, "added_cations_1e14_per_cm2": {"B": 1.81, "Nb": 5.44}, "method": "Learned potentials made this structure. NEP89 quenched the two films, and PET-MAD relaxed them, and then, with every mass set to 25 u, melted the middle of the stack at 5000 K, held it at 3200 K for 4.5 ps, cooled it to 1400 K in 9 ps and then to 100 K, and relaxed it. r²SCAN at 500 eV (PAW, Γ point, dipole correction) then relaxed it for up to 12 steps, towards 0.12 eV/Å. Atoms tagged 0 stayed where the potentials put them, and those tagged 2 moved as one body. The undoped stacks' and crystalline oxides' values were calculated beforehand in the DFT code, with the same PAW files. A threshold shift is the vacuum step of a blank, which is the same stack with a layer of HfO₂, less this stack's.", "check_against_measurements": "This method missed its check: for six elements, differences between mean shifts were 0.32 V off, where 0.25 was allowed and predicting no change gives 0.44. That supports a large change's direction, and not its size. The other quantities are unchecked. No measured shift was compared for B. No measured shift was compared for Nb.", "limits": "There is no silicon channel, gate metal or fixed charge, and the layer was put at the interface by hand. The potentials have no explicit long-range electrostatics. PET-MAD's energies favour large dipoles more than r²SCAN's do, so it probably exaggerates differences between layers. The slab's free faces can set its gap. The melt's height is fixed by an assumed volume for each oxide, which the added thickness mostly repeats.", "note": "This is one small glass. Its step scatters from glass to glass by 0.6 to 1.2 V, depending on the layer, so only the mean of many is a prediction. A state's shares are as the DFT code divides it among the atoms, and another division would give other shares.", "zero_of_the_shifts": "The blank only adds HfO₂ to HfO₂, which should shift nothing, yet its vacuum step lies 0.26 ± 0.05 V from that of the stack with no layer, for an unknown cause. So the zero of these shifts is unsure by about that much, and those from the blank were mostly more negative than the measured ones. This layer's mean shift is negative from the blank and positive from the stack with no layer, so the calculation doesn't show which way it moves a threshold.", "threshold_shift_of_all_cells_V": {"mean": -0.247, "standard_error": 0.063, "cells": 122, "mean_from_the_stack_with_no_layer": 0.011}, "r2SCAN": {"vacuum_step_hafnia_less_silica_eV": -1.664, "slab_gap_eV": 3.574, "highest_filled_state_shares": {"O": 0.94, "Si": 0.0, "Hf": 0.05, "Nb": 0.01, "B": 0.0}, "lowest_empty_state_shares": {"O": 0.3, "Si": 0.0, "Hf": 0.02, "Nb": 0.66, "B": 0.02}, "threshold_shift_V": 0.434, "largest_force_left_eV_per_angstrom": 0.084, "dopants": {"B": {"effective_coordination_number": 3.0, "oxygen_bond_angstrom": 1.376, "share_of_its_oxygens_on_Si": 0.17, "share_of_its_oxygens_on_Hf": 0.17}, "Nb": {"effective_coordination_number": 4.58, "oxygen_bond_angstrom": 1.917, "share_of_its_oxygens_on_Si": 0.13, "share_of_its_oxygens_on_Hf": 0.43}}, "Si_O_Si_bridges": 46, "oxygens_on_one_Si": 4, "O_O_bonds": 0}, "structure_from_the_learned_potentials": {"cell_angstrom": [10.5, 10.5, 30.0], "elements": "O Si O O Si Si O O O O O Si O Si O Si O O Si O O O O Si Si O Si O Si O Si O O O Si Si O O Si O O O Si O Si O Si Si Si O O O Si Si O O O Si O O O O O O O Si O O O O O O O O O Hf Hf O O O O O O O O Hf O O O O O O O Hf O O O O O O Hf Hf O O O O Hf O Hf Hf O O O Hf Hf O O O O Hf O O O Hf O Hf O O O Hf Hf Hf O Hf O Hf O Hf Hf Hf Hf O O Hf O O Nb O O O Nb Nb O O O O O Nb O B Nb Nb O O O O O O O B", "tags": "10000011001001100010110110111100101010111001000100110000111000100000101021221112222212211222121221111221111112211112122111212222222222111122111111111111111111111111111111", "positions_angstrom": [[8.338, 9.471, 9.823], [5.124, 1.172, 6.424], [5.323, 3.706, 8.762], [8.865, 1.651, 6.126], [7.66, 2.62, 6.645], [10.136, 1.412, 7.097], [7.403, 1.503, 12.471], [3.568, 0.599, 10.512], [8.237, 4.099, 6.393], [4.528, 6.225, 8.768], [10.181, 9.361, 11.997], [8.641, 9.618, 8.253], [7.549, 8.554, 5.402], [3.24, 1.2, 11.994], [2.896, 2.773, 12.044], [0.167, 6.698, 8.788], [8.772, 8.165, 7.551], [3.753, 8.69, 9.229], [2.886, 9.979, 9.569], [9.89, 0.076, 7.975], [1.076, 3.303, 10.151], [4.724, 1.043, 12.671], [0.75, 8.021, 7.991], [9.811, 7.801, 11.694], [0.759, 10.355, 11.35], [2.434, 0.303, 8.287], [7.261, 8.696, 10.781], [6.945, 4.115, 11.926], [2.21, 3.892, 11.103], [3.356, 4.471, 10.173], [5.025, 7.752, 8.812], [9.002, 6.321, 5.583], [6.058, 1.699, 10.434], [10.246, 2.674, 8.125], [8.082, 2.93, 12.061], [6.013, 2.256, 8.958], [1.843, 0.456, 12.43], [3.163, 4.462, 7.364], [10.264, 2.475, 9.819], [1.484, 5.016, 11.96], [6.379, 9.769, 11.598], [3.552, 1.296, 6.043], [1.809, 5.321, 7.062], [7.274, 2.281, 16.326], [9.44, 5.14, 6.611], [1.423, 5.681, 8.615], [2.34, 0.419, 6.678], [1.379, 6.081, 13.14], [8.935, 7.883, 5.943], [7.305, 10.165, 7.529], [1.602, 9.41, 10.348], [8.92, 3.122, 13.469], [4.047, 4.688, 8.756], [1.264, 8.144, 6.442], [5.156, 1.198, 8.061], [0.493, 4.634, 6.342], [6.224, 7.848, 9.893], [6.091, 0.839, 11.807], [8.97, 2.994, 10.695], [9.471, 5.82, 8.089], [0.996, 1.225, 6.272], [10.416, 8.448, 5.539], [0.06, 6.983, 12.861], [2.024, 6.709, 6.196], [6.22, 2.295, 5.933], [6.49, 9.203, 6.481], [7.465, 2.416, 8.25], [5.609, 8.139, 7.336], [10.271, 7.151, 10.273], [2.268, 9.375, 6.155], [0.028, 1.003, 10.467], [5.518, 10.246, 5.746], [4.433, 5.085, 24.548], [7.943, 6.852, 18.966], [6.917, 10.334, 22.781], [8.392, 3.334, 24.167], [9.36, 6.901, 20.459], [0.137, 10.32, 18.92], [0.266, 5.098, 20.942], [1.667, 3.331, 22.782], [4.435, 8.583, 24.545], [6.914, 3.335, 22.785], [9.64, 3.343, 22.58], [4.435, 1.584, 24.545], [2.622, 3.127, 19.367], [5.802, 5.085, 23.075], [4.392, 10.336, 22.588], [0.124, 3.4, 18.959], [8.266, 8.789, 20.416], [1.667, 6.831, 22.784], [1.993, 1.579, 24.595], [9.687, 1.586, 24.534], [9.671, 3.635, 16.23], [0.554, 5.082, 23.067], [8.263, 5.068, 20.63], [7.247, 8.586, 24.596], [1.992, 5.079, 24.597], [0.402, 1.587, 20.903], [4.864, 1.314, 17.498], [5.068, 1.544, 20.82], [1.238, 1.668, 18.954], [0.557, 8.58, 23.064], [4.389, 6.836, 22.589], [5.578, 5.127, 20.859], [5.604, 8.556, 20.895], [2.73, 0.287, 19.351], [4.063, 7.659, 17.4], [3.051, 5.161, 20.706], [6.8, 8.631, 18.992], [0.557, 1.58, 23.064], [7.248, 1.583, 24.595], [5.452, 3.503, 18.798], [2.799, 6.811, 13.318], [9.376, 10.468, 20.534], [4.284, 3.425, 20.432], [1.993, 8.582, 24.595], [7.212, 0.256, 18.658], [6.916, 6.834, 22.785], [1.67, 10.332, 22.779], [1.509, 5.035, 19.331], [5.4, 6.799, 18.791], [2.828, 6.848, 18.835], [9.686, 5.087, 24.541], [9.288, 3.298, 20.484], [9.687, 8.583, 24.536], [8.393, 6.832, 24.168], [4.387, 3.34, 22.59], [9.64, 6.835, 22.58], [7.245, 5.084, 24.598], [3.138, 3.33, 24.174], [8.394, 10.333, 24.165], [5.804, 1.584, 23.074], [9.643, 10.335, 22.58], [3.14, 10.33, 24.171], [0.339, 6.928, 19.119], [6.862, 5.086, 19.129], [2.961, 8.553, 20.718], [4.16, 6.838, 20.496], [3.139, 6.83, 24.174], [5.805, 8.585, 23.073], [4.272, 10.172, 20.458], [7.072, 8.335, 17.012], [3.43, 0.229, 15.052], [1.468, 8.642, 19.3], [4.803, 9.332, 18.606], [6.363, 3.978, 14.205], [7.638, 6.797, 16.121], [4.41, 8.853, 13.74], [6.484, 7.124, 14.652], [4.647, 9.132, 16.072], [0.026, 5.298, 16.061], [4.616, 6.942, 14.047], [8.178, 7.755, 11.741], [1.948, 1.323, 17.061], [5.256, 5.577, 12.825], [1.356, 5.146, 17.29], [8.582, 5.43, 14.806], [6.642, 1.939, 18.039], [9.575, 6.9, 16.488], [6.169, 4.57, 12.974], [8.067, 3.651, 15.073], [3.41, 0.217, 17.028], [7.012, 5.278, 16.964], [1.057, 5.295, 14.519], [8.314, 1.588, 20.784], [4.069, 6.476, 15.762], [0.241, 8.652, 20.983], [7.885, 3.271, 18.828], [2.437, 8.966, 17.426], [4.18, 9.6, 14.857]]}, "structure_after_r2SCAN": {"cell_angstrom": [10.5, 10.5, 30.0], "elements": "O Si O O Si Si O O O O O Si O Si O Si O O Si O O O O Si Si O Si O Si O Si O O O Si Si O O Si O O O Si O Si O Si Si Si O O O Si Si O O O Si O O O O O O O Si O O O O O O O O O Hf Hf O O O O O O O O Hf O O O O O O O Hf O O O O O O Hf Hf O O O O Hf O Hf Hf O O O Hf Hf O O O O Hf O O O Hf O Hf O O O Hf Hf Hf O Hf O Hf O Hf Hf Hf Hf O O Hf O O Nb O O O Nb Nb O O O O O Nb O B Nb Nb O O O O O O O B", "tags": "10000011001001100010110110111100101010111001000100110000111000100000101021221112222212211222121221111221111112211112122111212222222222111122111111111111111111111111111111", "positions_angstrom": [[8.344, 9.483, 9.822], [5.124, 1.172, 6.424], [5.323, 3.706, 8.762], [8.865, 1.651, 6.126], [7.66, 2.62, 6.645], [10.136, 1.412, 7.097], [7.379, 1.612, 12.542], [3.575, 0.583, 10.515], [8.237, 4.099, 6.393], [4.528, 6.225, 8.768], [10.151, 9.431, 11.961], [8.641, 9.618, 8.253], [7.549, 8.554, 5.402], [3.243, 1.197, 11.988], [2.82, 2.748, 12.008], [0.167, 6.698, 8.788], [8.772, 8.165, 7.551], [3.753, 8.69, 9.229], [2.881, 9.974, 9.567], [9.89, 0.076, 7.975], [0.906, 3.532, 10.278], [4.73, 1.089, 12.659], [0.75, 8.021, 7.991], [9.845, 7.85, 11.683], [0.774, 10.396, 11.348], [2.434, 0.303, 8.287], [7.276, 8.72, 10.795], [6.953, 4.232, 12.034], [2.187, 3.95, 11.142], [3.324, 4.422, 10.142], [5.025, 7.752, 8.812], [9.002, 6.321, 5.583], [6.083, 1.703, 10.435], [10.246, 2.674, 8.125], [8.075, 3.027, 12.115], [6.013, 2.256, 8.958], [1.873, 0.419, 12.453], [3.163, 4.462, 7.364], [10.232, 2.55, 9.842], [1.729, 5.129, 12.102], [6.453, 9.819, 11.647], [3.552, 1.296, 6.043], [1.809, 5.321, 7.062], [7.455, 2.612, 16.497], [9.44, 5.14, 6.611], [1.423, 5.681, 8.615], [2.34, 0.419, 6.678], [1.529, 6.257, 13.207], [8.935, 7.883, 5.943], [7.305, 10.165, 7.529], [1.584, 9.426, 10.34], [8.995, 3.271, 13.469], [4.047, 4.688, 8.756], [1.264, 8.144, 6.442], [5.156, 1.198, 8.061], [0.493, 4.634, 6.342], [6.208, 7.891, 9.916], [6.12, 0.888, 11.834], [8.889, 2.993, 10.7], [9.471, 5.82, 8.089], [0.996, 1.225, 6.272], [10.416, 8.448, 5.539], [0.19, 7.097, 12.831], [2.024, 6.709, 6.196], [6.22, 2.295, 5.933], [6.49, 9.203, 6.481], [7.465, 2.416, 8.25], [5.609, 8.139, 7.336], [10.275, 7.164, 10.269], [2.268, 9.375, 6.155], [0.117, 1.098, 10.476], [5.518, 10.246, 5.746], [4.633, 5.472, 24.757], [8.122, 7.228, 19.234], [7.117, 10.721, 22.99], [8.592, 3.721, 24.377], [9.566, 7.279, 20.67], [0.353, 10.691, 19.12], [0.479, 5.482, 21.141], [1.867, 3.718, 22.991], [4.635, 8.97, 24.754], [7.114, 3.722, 22.994], [9.84, 3.73, 22.789], [4.635, 1.971, 24.754], [2.823, 3.492, 19.578], [6.002, 5.472, 23.284], [4.593, 10.723, 22.797], [0.323, 3.761, 19.154], [8.479, 9.193, 20.594], [1.868, 7.218, 22.993], [2.193, 1.966, 24.804], [9.887, 1.973, 24.743], [9.872, 3.855, 16.312], [0.754, 5.468, 23.276], [8.475, 5.425, 20.847], [7.447, 8.972, 24.805], [2.192, 5.466, 24.806], [0.598, 1.973, 21.108], [5.053, 1.702, 17.707], [5.269, 1.926, 21.026], [1.45, 2.029, 19.138], [0.757, 8.967, 23.274], [4.589, 7.223, 22.799], [5.778, 5.51, 21.073], [5.816, 8.933, 21.088], [2.916, 0.656, 19.612], [4.266, 8.005, 17.593], [3.248, 5.536, 20.896], [7.005, 9.004, 19.177], [0.758, 1.967, 23.273], [7.448, 1.97, 24.804], [5.649, 3.888, 19.005], [2.916, 7.053, 13.419], [9.605, 10.845, 20.743], [4.486, 3.803, 20.633], [2.193, 8.969, 24.805], [7.397, 0.631, 18.812], [7.116, 7.221, 22.995], [1.87, 10.718, 22.988], [1.702, 5.403, 19.515], [5.587, 7.179, 18.996], [3.017, 7.214, 19.026], [9.886, 5.473, 24.75], [9.495, 3.657, 20.687], [9.888, 8.969, 24.745], [8.593, 7.219, 24.378], [4.588, 3.726, 22.799], [9.84, 7.222, 22.789], [7.446, 5.471, 24.807], [3.338, 3.717, 24.383], [8.594, 10.719, 24.375], [6.005, 1.97, 23.283], [9.843, 10.722, 22.789], [3.34, 10.717, 24.38], [0.524, 7.31, 19.312], [7.062, 5.462, 19.356], [3.177, 8.918, 20.916], [4.355, 7.21, 20.7], [3.339, 7.217, 24.383], [6.006, 8.971, 23.282], [4.486, 10.55, 20.658], [7.249, 8.59, 17.2], [3.622, 0.542, 15.222], [1.681, 9.017, 19.503], [4.999, 9.718, 18.792], [6.537, 4.186, 14.357], [7.785, 7.086, 16.24], [4.545, 9.1, 13.96], [6.588, 7.358, 14.796], [4.859, 9.489, 16.278], [0.184, 5.55, 16.195], [4.71, 7.179, 14.205], [8.208, 7.769, 11.741], [2.171, 1.674, 17.264], [5.372, 5.776, 13.01], [1.491, 5.486, 17.458], [8.723, 5.634, 14.933], [6.847, 2.324, 18.221], [9.73, 7.147, 16.603], [6.27, 4.751, 13.124], [8.276, 3.845, 15.129], [3.643, 0.571, 17.21], [7.163, 5.669, 17.204], [1.188, 5.564, 14.632], [8.513, 1.951, 20.965], [4.172, 6.828, 15.942], [0.454, 9.031, 21.19], [8.083, 3.647, 19.02], [2.659, 9.343, 17.641], [4.355, 9.895, 15.053]]}, "run_times": ["melt and quench of 2 cells with the learned potential PET-MAD, 64 runs (170 atoms): 2,084 to 5,626 s each on 4 vCPUs (AMD EPYC, Intel Xeon).", "r²SCAN relaxation, 126 runs (170 atoms): 123 to 1,141 s each on 16 vCPUs (AMD EPYC, Intel Xeon).", "HSE06 single point, 4 runs (170 atoms): 560 to 1,243 s each on 16 vCPUs (Intel Xeon)."]}